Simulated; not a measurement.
{"formula": "CsCdCmSe3", "space_group": "Cmcm", "property": "relaxed structure and formation energy", "method": {"name": "r²SCAN+rVV10", "program": "dft", "known_error": "On compounds of Pa to Cm in our tests, with or without rVV10, it missed over 50 measured formation enthalpies by 0.07 to 0.08 eV per atom and 147 volumes by 2.2% on average."}, "notes": ["DFT took every step of the relaxation. No distortion of lower symmetry was looked for, except any that an order of spins or orbitals brings, so the crystal may be unstable against one.", "The values with spin–orbit coupling rest on a further run, with no atom moved and the spins started along c. All the others leave it out. With Pa to Cm we haven't tested the coupling's effect on the formation energy against measurement, and it can differ much between functionals and between programs.", "The hull is built from a list of measured and predicted phases of these elements, in the same method. Most of those were relaxed by a learned potential and then loosely by DFT, which in a few left the potential's cell as it was.", "In our tests the cohesive energies of Th to Cm missed by up to 1 eV per atom.", "The density takes Cm's mass number as 247.", "A label such as Se1 counts that element's sites, in the structure's order.", "Our list of phases has no other structure of this formula, so none was compared.", "Nearly all the compounds of Cm from which the hull is built are copies of like elements' compounds, so a missing competing phase is likelier than usual.", "Curium has no stable isotope, so this crystal is radioactive.", "Its gap is called direct or indirect in the zone of the magnetic cell, which is twice as large as the crystal's primitive cell and folds its bands.", "The gap in r²SCAN+rVV10 is typically 20 to 30% too narrow, by our tests.", "With spin–orbit coupling a gap in r²SCAN+rVV10 is usually too narrow, so it needn't be nearer the real one than the gap without.", "r²SCAN+rVV10 can choose the wrong magnetic order, or give one to a crystal that really has none."], "caution": "Some of these results are doubtful; see the notes after them.", "structure": {"cell": {"a": 4.312, "b": 15.789, "c": 11.235}, "sites": [["Cs", "4c", 0, 0.2577, 0.25], ["Cd", "4c", 0, 0.5425, 0.25], ["Cm", "4a", 0, 0, 0], ["Se", "4c", 0, 0.9404, 0.25], ["Se", "8f", 0, 0.3772, 0.5481]], "relaxed_in": "r²SCAN+rVV10", "before_relaxation": {"source": "a guess, made by putting other elements into another crystal's structure, with its cell estimated from like compounds, by learned potentials and a fit to DFT's volumes", "space_group": "Cmcm", "cell": {"a": 4.354, "b": 16.151, "c": 11.342}, "sites": [["Cs", "4c", 0, 0.2569, 0.25], ["Cd", "4c", 0, 0.5404, 0.25], ["Cm", "4a", 0, 0, 0], ["Se", "4c", 0, 0.9404, 0.25], ["Se", "8f", 0, 0.3809, 0.549]]}}, "values": {"formation_energy_eV_per_atom": -1.55, "energy_above_hull_meV_per_atom": 0, "cohesive_energy_eV_per_atom": 3.94, "band_gap_eV": 2.54, "gap_is_direct": true, "least_direct_gap_eV": 2.54, "density_g_per_cm3": 6.33, "volume_Å3_per_atom": 31.87, "magnetic_order": "antiferromagnetic", "kind_of_order_is_decided_in_this_method": true, "net_moment_μB_per_formula_unit": 0.0, "formation_energy_with_spin_orbit_eV_per_atom": -1.537, "band_gap_with_spin_orbit_eV": 2.35, "dimensions_of_bonding": 3, "is_polar": false, "nearest_neighbours_Å": {"Cd–Se": 2.6, "Cm–Se": 2.95, "Cs–Se": 3.6}, "neighbours": {"Cs": "8 Se (2 at 3.60, 4 at 3.79 and 2 at 3.84 Å)", "Cd": "4 Se (2 at 2.60 and 2 at 2.69 Å) [CdSe₄ tetrahedron, angles 106 to 122°]", "Cm": "6 Se (4 at 2.95 and 2 at 2.96 Å) [CmSe₆ octahedron, angles 86 to 94°]", "Se1": "2 Cd at 2.69 Å (106° apart), 2 Cm at 2.96 Å and 2 Cs at 3.60 Å", "Se2": "1 Cd at 2.60 Å, 2 Cm at 2.95 Å and 3 Cs (2 at 3.79 and 1 at 3.84 Å)"}, "shortest_distances_of_other_pairs_Å": {"Cd–Cm": 3.6}, "lowest_mixture_of_other_formulas": [{"formula": "CsCmSe2", "space_group": "P6_3/mmc", "share_of_atoms": 0.667, "formation_energy_eV_per_atom": -1.942, "structure_is_by_analogy": true}, {"formula": "CdSe", "space_group": "P6_3mc", "share_of_atoms": 0.333, "formation_energy_eV_per_atom": -0.726, "structure_is_from": "the Materials Project"}], "energy_above_that_mixture_meV_per_atom": -13}, "notes_on_the_results": {"notes": ["Through its 4 Se, Cd shares edges with 4 Cm, and corners with 2 Cd (Cd–Se–Cd 106°). Through its 6 Se, Cm shares edges with 4 Cd and 2 Cm, and corners with 2 Cm (Cm–Se–Cm 143°). That count leaves out Cs.", "The formation energy is relative to bcc Cs, hcp Cd, antiferromagnetic distorted double hcp Cm and trigonal Se.", "The relaxed crystal is itself among the listed phases, one built by analogy with a form of CsSmCdSe₃.", "Its band edges weren't searched for again with spin–orbit coupling, so its gap with that may be too wide."]}, "run_times": {"relaxation_and_ground_state": ["r²SCAN+rVV10 single point, 10 runs (spin-polarised): from 57 s (12 atoms, 20 k-points, light settings) to 3.3 min (24 atoms, 12 k-points, light settings) on 4 vCPUs (Intel Xeon), summing to 21 min.", "r²SCAN+rVV10 single point, 6 runs (spin-polarised): from 34 s (24 atoms, 10 k-points, light settings) to 2.5 min (24 atoms, 72 k-points) on 16 vCPUs (Intel Xeon), summing to 6.1 min.", "r²SCAN+rVV10 relaxation (12 atoms, 24 k-points, spin-polarised, 6 steps): 1.8 min on 16 vCPUs (Intel Xeon).", "r²SCAN+rVV10 single point with band energies, 3 runs (24 atoms, spin-polarised): from 2.1 min (8 k-points, bands at 10 k-points) to 6.4 min (72 k-points, bands at 62 k-points) on 16 vCPUs (Intel Xeon), summing to 12 min.", "r²SCAN+rVV10+SOC single point with band energies (24 atoms, 8 k-points, bands at 10 k-points): 18 min on 16 vCPUs (Intel Xeon).", "Together these used 12 vCPU-hours."]}}